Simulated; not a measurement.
{"formula": "Zr5Ga", "space_group": "Cmmm", "property": "surface energy and work function", "of": {"face": "(1 1 0)", "termination": "half a plane of Zr, with Zr at 0.67 Å and Zr at 1.41 Å beneath it as cut"}, "method": {"name": "r²SCAN on a slab", "program": "dft", "known_error": "In our r²SCAN tests, work functions were 0.2 eV too low on average and up to 0.7 (37 faces of 16 crystals), and five elements' mean surface energies within 21% of measurement; compounds' are untested."}, "notes": ["The surface stress is rough: in our test on one face of a metal, it went from 0.8 to 1.9 N/m with the mesh and the thickness.", "The cut leaves half of one plane on each side, and a face that ends in a whole plane can have very different values.", "The cut breaks 32.3 Zr–Zr (3.08 to 3.24 Å) and 12.9 Zr–Ga (3.09 to 3.10 Å) bonds per nm², for the two new faces together.", "The slab is bare and stoichiometric. A learned potential (PET-OMat) chose its cut and starting positions, from which r²SCAN relaxed it. A reconstruction may have been missed, and no other thickness was tried."], "structure": {"cell": {"a": 4.389, "b": 13.462, "c": 4.371}, "sites": [["Zr", "2a", 0, 0, 0], ["Zr", "4i", 0, 0.3379, 0], ["Zr", "4j", 0, 0.1613, 0.5], ["Ga", "2c", 0.5, 0, 0.5]], "relaxed_in": "r²SCAN", "starting_structure": "a calculated one from the Alexandria database", "slab": {"atoms": 48, "thickness_A": 16.7, "surface_cell": {"a": 4.37, "b": 14.16, "gamma": 90.0}}}, "values": {"surface_energy_J_per_m2": 1.85, "work_function_eV": 3.37, "tensile_surface_stress_averaged_over_directions_N_per_m": 2.4, "outer_atoms_move_out_from_slab_middle_A": {"Zr": -0.25}}, "ground_state": {"method": "r²SCAN", "program": "dft", "energy_above_hull_meV_per_atom": 70, "magnetic_order": "none"}, "notes_on_the_results": {"notes": ["Another cut of this face gives 1.78 J/m², as the mean of its two sides.", "Another cut of this face gives 1.81 J/m², as the mean of its two sides."]}, "run_times": {"this_property": ["The learned potential PET-OMat, first guess at the structure, which DFT may not use (6 atoms): 7 s on 4 vCPUs (AMD EPYC).", "The learned potential PET-OMat, screening and relaxations of candidate slabs, 3 runs (at most 112 atoms): from 28 s (1 face) to 3.3 min (13 faces) on 16 vCPUs, summing to 4.3 min.", "r²SCAN relaxation in a fixed cell, 5 runs (cell with vacuum): from 12 s (12 atoms, 81 k-points, 4 steps) to 4.2 min (48 atoms, 27 k-points, 6 steps) on 16 vCPUs, summing to 7.9 min.", "r²SCAN single point, 9 runs: from 8 s (6 atoms, 1,560 k-points) to 3.2 min (48 atoms, 52 k-points, cell with vacuum) on 16 vCPUs, summing to 8.2 min.", "Together these used 5.5 vCPU-hours.", "These runs were for 5 cuts of its faces together."]}}